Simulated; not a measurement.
{"formula": "LaZn2As2", "space_group": "P-3m1", "property": "orbital make-up of the electronic states", "method": {"name": "r²SCAN, with Löwdin's projections of the states", "program": "our DFT code", "known_error": "In our tests on 61 crystals, our DFT code and VASP agreed within 0.05 eV on a centre and 1 point on a share nine times in ten, but another choice of orbitals often changes a share by 10 to 60% of itself, and typically moves a centre by 0.1 eV, or by 0.3 for an early metal's d and 0.7 for a metal's p."}, "notes": ["Our DFT code projects the states on free atoms' orbitals, made orthogonal by Löwdin's method, and our own script averages over energy, so counts and shares are approximate.", "A shell's centre is the mean energy of the middle 80% of its filled states, over all its element's atoms, and its marks are the means around their 10% and 90% points. Its count includes its share of the bonds, so a formally empty shell has one too.", "In our tests against measurement (in arXiv:1505.05245 and arXiv:2007.11150), r²SCAN put the d states of Zn and Cd 1.6 to 3.2 eV too high.", "Energies are from the Fermi level, and states are counted down to −12 eV, or −17 for La 5d, Zn 3d, As 4s and As 4p. A shell may have gaps between its marks, so its centre is a mean and needn't be a level. Weight in a distant band can pull a mark far out, and the centre too.", "Densities of states are of both spins, and are converged to about 5%, except beside narrow peaks and in dips. Those at the Fermi level are averaged over about 0.1 eV, so beside a steep edge they take in its tail.", "The rest of the states lies in shells that aren't named, such as most elements' outer s, or in no orbital, as between the atoms. Most metals' empty p shells aren't projected on, so their neighbours' counts and shares take in part of that weight.", "The d shell of La is wide enough to take in part of the neighbours' states, so its weight in the filled states and at the Fermi level can be too high.", "The f shell of La is empty in the free atom, so its count is mixed in from other states, and its weight in the filled states and at the Fermi level depends much on the projection."], "structure": {"cell": {"a": 4.297, "c": 6.883}, "sites": [["La", "1a", 0, 0, 0], ["Zn", "2d", "1/3", "2/3", 0.3547], ["As", "2d", "1/3", "2/3", 0.7254]], "relaxed_in": "r²SCAN", "starting_structure": "a calculated one from the Alexandria database"}, "values": {"filled_shells": {"La 5d": {"electrons_per_atom": 2.3, "centre_eV": -3.33, "lower_mark_eV": null, "upper_mark_eV": -0.3}, "La 4f": {"electrons_per_atom": 0.2, "centre_eV": -2.28, "lower_mark_eV": -5.4, "upper_mark_eV": -0.2}, "Zn 3d": {"electrons_per_atom": 10.0, "centre_eV": -8.2, "lower_mark_eV": -8.4, "upper_mark_eV": -7.9}, "As 4s": {"electrons_per_atom": 1.6, "centre_eV": -11.9, "lower_mark_eV": -12.6, "upper_mark_eV": -7.7}, "As 4p": {"electrons_per_atom": 4.3, "centre_eV": -3.78, "lower_mark_eV": -6.6, "upper_mark_eV": -2.1}}, "states_at_the_fermi_level_per_eV_per_atom": 0.34, "mean_states_per_eV_per_atom_in_ranges_from_the_fermi_level": {"−1.5 to 0 eV": 0.14, "−0.3 to 0 eV": 0.36, "0 to 0.3 eV": 0.38, "0 to 1.5 eV": 0.77}, "shares_at_the_fermi_level_percent": {"La 5d": 51, "As 4p": 17, "La 4f": 8, "As 4s": 2, "Zn 3d": 1, "the rest": 20}, "states_at_the_fermi_level_per_eV_per_atom_of_its_element": {"La 5d": 0.86, "La 4f": 0.13, "Zn 3d": 0.009, "As 4s": 0.02, "As 4p": 0.15}}, "ground_state": {"method": "r²SCAN", "program": "our DFT code", "energy_above_hull_meV_per_atom": 71, "magnetic_order": "none"}, "notes_on_the_results": {"notes": ["Part of La 5d lies far down, among the s bands, which pull its lower mark down to −9.5 eV, so that isn't given as a value.", "Within 1.5 eV of the Fermi level the density of states, per eV and atom and averaged over about 0.1 eV, is highest (2.84) at the upper end of that range. Unaveraged, it is under 0.002, as in a gap or a very light band, from about −1.23 to −0.93 eV."]}, "run_times": {"this_property": ["Our DFT code, r²SCAN single point with density of states (5 atoms, 500 k-points, 3,240-point k-mesh for the density of states): 32 s on 4 vCPUs (AMD EPYC)."]}}